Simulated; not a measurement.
{"series": "Exchange of hydroxide, oxide or water for HF, to give W(VI) with 5 × fluoride, at a net charge of q", "what_changes": "the net charge q, by protons", "about": "These values are gathered from the members' own records, and the series may have further members that aren't given here. A pair of members is compared in the methods that have both. The methods disagree on it if two put it in opposite orders, each by more than any stated margin, and it's otherwise too close to tell if one is within that margin. Signs are counted likewise. A percentage is null where the mean size is within the margin. Agreement between methods doesn't show that they're right.", "quantities": [{"quantity": "log₁₀ K of exchange, with no outer waters", "methods_and_checks": ["Single points in def2-TZVPD and SMD water, with any CCSD(T) in a local approximation (DLPNO) and near its basis limit, on B3LYP-D4's structures and vibrations of the lowest forms that a learned potential proposed, at 25 °C. Each species' form was chosen by ωB97M-V, allowing for outer waters, and so needn't be its lowest without them, or in another method. We found too few measured constants of this sort to check it. As a rough guide, this is the check of our binding constants. Against 553 binding constants that were measured, or follow from measured constants, ωB97M-V's values with no outer waters were 9.3 powers of ten off on average (185% of their mean size), with a mean error of +9.3.", "The local approximation can err more for a metal's oxo ions than for other species. On seven such reactions it was within 0.04 eV of canonical CCSD(T) for four, and off by 1.0, 2.2 and 2.3 powers of ten for the rest, the last being for HMnO₄'s pKa with no outer waters, which it puts at −2.0 against the canonical −4.3 (about 50% off)."], "members": [{"member": "q = 0", "note": "[WOF₄(H₂O)] + HF ⇌ [WF₅(OH)] + H₂O.", "ωB97M-V": -9.4, "PBE0-D3(BJ)": -8.7, "r²SCAN-D4": -6.7, "LC-ωPBE-D3(BJ)": -8.4, "CCSD(T)": -15.4}, {"member": "q = −1", "note": "[WOF₄(OH)]⁻ + HF ⇌ [WOF₅]⁻ + H₂O.", "ωB97M-V": 3.3, "PBE0-D3(BJ)": 3.0, "r²SCAN-D4": 3.8, "LC-ωPBE-D3(BJ)": 3.7, "CCSD(T)": 2.9}, {"member": "q = −2", "note": "[WO₂F₄]²⁻ + HF ⇌ [WOF₅(OH)]²⁻.", "ωB97M-V": -6.3, "PBE0-D3(BJ)": -7.6, "r²SCAN-D4": -4.7, "LC-ωPBE-D3(BJ)": -7.3}]}, {"quantity": "the product's shortest bond from the centre to that ligand, in Å", "methods_and_checks": ["B3LYP-D4 in C-PCM water, with no outer waters. Each species' form was chosen by ωB97M-V, allowing for outer waters, and so needn't be its lowest without them, or in another method."], "members": [{"member": "q = 0", "note": "In [WF₅(OH)].", "B3LYP-D4": 1.871}, {"member": "q = −1", "note": "In [WOF₅]⁻.", "B3LYP-D4": 1.898}, {"member": "q = −2", "note": "In [WOF₅(OH)]²⁻.", "B3LYP-D4": 1.978}]}, {"quantity": "log₁₀ K of exchange, with 12 outer waters", "methods_and_checks": ["Single points in def2-TZVPD and SMD water, with any CCSD(T) in a local approximation (DLPNO) and near its basis limit, on B3LYP-D4's structures and vibrations of the lowest forms that a learned potential proposed, at 25 °C. Any CCSD(T) has ωB97M-V's outer waters. All methods share their arrangements, which scatter by about 6 kJ/mol a solute, so small differences between members may be chance. We found too few measured constants of this sort to check it. As a rough guide, this is the check of our binding constants. Against 553 binding constants that were measured, or follow from measured constants, ωB97M-V's values with 12 outer waters were 2.5 powers of ten off on average (50% of their mean size), with a mean error of +1.8.", "The local approximation can err more for a metal's oxo ions than for other species. On seven such reactions it was within 0.04 eV of canonical CCSD(T) for four, and off by 1.0, 2.2 and 2.3 powers of ten for the rest, the last being for HMnO₄'s pKa with no outer waters, which it puts at −2.0 against the canonical −4.3 (about 50% off)."], "members": [{"member": "q = −1", "note": "[WOF₄(OH)]⁻ + HF ⇌ [WOF₅]⁻ + H₂O.", "ωB97M-V": 0.6, "PBE0-D3(BJ)": -0.6, "r²SCAN-D4": -0.5, "CCSD(T)": 0.1}, {"member": "q = −2", "note": "[WO₂F₄]²⁻ + HF ⇌ [WOF₅(OH)]²⁻.", "ωB97M-V": -8.6, "PBE0-D3(BJ)": -12.1, "r²SCAN-D4": -8.9}]}]}